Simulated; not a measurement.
{"formula": "In4As3P", "space_group": "P-43m", "property": "infrared spectrum", "method": {"name": "r²SCAN+rVV10, from the harmonic vibrations at Γ and the Born charges, with the response to a field in r²SCAN", "program": "dft", "known_error": "In our tests of r²SCAN on 200 measured infrared and Raman lines of 41 crystals, half of the frequencies were within 1.6% and nine in ten within 7%, soft ones worst, but no intensity was compared with a measurement."}, "notes": ["By symmetry, the optical modes are A1 + E, seen in Raman spectra alone; 4T2, seen in both Raman and infrared spectra; and 2T1, seen in neither.", "The lines are at their harmonic, transverse frequencies. Stability away from Γ wasn't calculated. Intensities are areas, averaged over directions and for a mole of the formula as it's written. A relative one has the largest as 100, and is null where symmetry forbids the line. Only the main shares of the kinetic energy are given. A line with no motion named may still stretch bonds."], "caution": "The crystal's structure or ground state is in some doubt; see the notes after the results.", "structure": {"cell": {"a": 6.032}, "sites": [["In", "4e", 0.246, 0.246, 0.246], ["As", "3c", 0, 0.5, 0.5], ["P", "1a", 0, 0, 0]], "relaxed_in": "r²SCAN+rVV10", "starting_structure": "an ordered model of a disordered alloy, made by putting other elements into a structure from the Materials Project or the Crystallography Open Database and relaxing it with the learned potential PET-OMat"}, "values": {"infrared_active_lines": 4, "strongest_line_cm-1": 216, "its_intensity_km_per_mol": 1184, "total_intensity_km_per_mol": 2174, "highest_polar_longitudinal_frequency_cm-1": 314, "lines": [{"frequency_cm-1": 53, "symmetry": "T1", "relative_intensity": null, "raman_active": false, "kinetic_energy": "In 70%, As 30%"}, {"frequency_cm-1": 57, "symmetry": "T2", "relative_intensity": 0, "raman_active": true, "kinetic_energy": "In 78%, As 16%"}, {"frequency_cm-1": 171, "symmetry": "A1", "relative_intensity": null, "raman_active": true, "kinetic_energy": "In 100%"}, {"frequency_cm-1": 173, "symmetry": "E", "relative_intensity": null, "raman_active": true, "kinetic_energy": "In 100%"}, {"frequency_cm-1": 207, "symmetry": "T2", "relative_intensity": 9, "raman_active": true, "kinetic_energy": "As 89%", "motion": "stretches In–As"}, {"frequency_cm-1": 216, "symmetry": "T2", "relative_intensity": 100, "raman_active": true, "kinetic_energy": "As 63%, In 37%", "motion": "stretches In–As"}, {"frequency_cm-1": 219, "symmetry": "T1", "relative_intensity": null, "raman_active": false, "kinetic_energy": "As 70%, In 30%", "motion": "stretches In–As"}, {"frequency_cm-1": 303, "symmetry": "T2", "relative_intensity": 74, "raman_active": true, "kinetic_energy": "P 89%", "motion": "stretches In–P"}]}, "ground_state": {"method": "r²SCAN+rVV10", "program": "dft", "energy_above_hull_meV_per_atom": 3, "magnetic_order": "none"}, "notes_on_the_results": {"notes": ["The Born charges, as means over directions and each element's atoms, are 2.58 for In, −2.50 for As and −2.84 for P. A flat surface's strongest phonon polariton, at which the permittivity is −1, lies at 313 cm⁻¹.", "The remaining notes are on the crystal's structure and ground state.", "In r²SCAN+rVV10, a gap as narrow as this crystal's is often half the real one, or less."]}, "run_times": {"this_property": ["r²SCAN+rVV10 finite-difference Γ-point phonons with their ground state (8 atoms, 256 k-points): 45 s on 16 vCPUs (AMD EPYC).", "r²SCAN DFPT permittivity and Born charges with their ground state (8 atoms, 256 k-points, 256-point k-mesh for the density and further k-points of its own for the field's response): 25 s on 16 vCPUs (AMD EPYC).", "Together these used 19 vCPU-minutes."]}}